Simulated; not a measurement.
{"formula": "BaMg4Ag2Au", "space_group": "R-3m", "property": "electric field gradients and quadrupole couplings", "method": {"name": "r²SCAN", "program": "dft", "known_error": "These runs use the DFT code's usual PAW data, as the ground state did."}, "notes": ["The gradients are for atoms at rest. Vzz is the tensor's principal value of largest size. A coupling is the size of eQVzz/h, for the isotope's tabulated quadrupole moment Q (Stone, IAEA, INDC(NDS)-0833, 2021). A site's number counts its element's sites in the structure's order.", "Spin–orbit coupling is left out, which can move the gradients at and beside Au. In our tests it moved some heavy elements' by next to nothing, and Bi's in Bi₂Se₃ by over half.", "The gradients are those of the magnetic state, whose order, uneven filling of the orbitals or slight distortion can give a site a gradient or an asymmetry that the structure's symmetry forbids. Where it makes a site's atoms differ, the largest is given. An NQR line leaves out the hyperfine field of that order, which would split it."], "caution": "Some of these results are doubtful; see the notes after them.", "values": {"sites": {"Ba": {"Vzz_1e21_V_per_m2": -4.85, "asymmetry": 0.0, "isotope": "137Ba", "quadrupole_coupling_size_MHz": 27.7, "highest_NQR_line_MHz": 13.8}, "Mg1": {"Vzz_1e21_V_per_m2": 1.17, "asymmetry": 0.0, "isotope": "25Mg", "quadrupole_coupling_size_MHz": 5.63, "highest_NQR_line_MHz": 1.69}, "Mg2": {"Vzz_1e21_V_per_m2": -0.01}, "Ag": {"Vzz_1e21_V_per_m2": -1.64, "asymmetry": 0.0}, "Au": {"Vzz_1e21_V_per_m2": 7.8, "asymmetry": 0.0, "Vzz_axis": "along c (towards a neighbouring Mg)", "isotope": "197Au", "quadrupole_coupling_size_MHz": 103, "highest_NQR_line_MHz": 51.6}}}, "structure": {"cell": {"a": 4.681, "c": 31.014}, "sites": [["Ba", "3a", 0, 0, 0], ["Mg", "6c", 0, 0, 0.1389], ["Mg", "6c", 0, 0, 0.4147], ["Ag", "6c", 0, 0, 0.2395], ["Au", "3b", 0, 0, 0.5]], "relaxed_in": "r²SCAN", "starting_structure": "a calculated one from the Alexandria database"}, "ground_state": {"method": "r²SCAN", "program": "dft", "energy_above_hull_meV_per_atom": 99, "magnetic_order": "ferromagnetic", "kind_of_order_is_decided_in_this_method": false}, "notes_on_the_results": {"notes": ["By Löwdin's projections in the DFT code, Au's d orbitals hold 9.84 electrons, and dxy + dx²−y² − (dxz + dyz)/2 − dz² is 0.00, with z along the axis of Vzz. These counts move charge from anions to cations, so they compare only between sites with like neighbours, and to about 0.03 electron. A positive imbalance makes Vzz more positive, but uneven p orbitals, which aren't counted, often outweigh it.", "The gradient at Au is less sure than the known error says. Those of linear gold(I) were 11 to 38% too small, and those of square-planar gold(III) up to 1.9 mm/s off, most of all where the measured one is near zero.", "At Ba, Mg1, Mg2 and Ag, a coarser mesh of k-points may change the gradient by up to a quarter, or by 0.04 × 10²¹ V/m² where it is small.", "At Mg2 the asymmetry comes out as 0.00, and 25Mg's coupling and highest NQR line as 0.069 and 0.021 MHz. Only Vzz is given as a value, and it shows only that the gradient is near zero, since in a metal so small a one may be mostly the k-mesh's noise.", "The remaining notes are on the crystal's structure and ground state.", "The magnetic order is undecided, since no order with opposed spins was tried. DFT often gives a metal weak moments that the real one lacks, so this one's may not be real."]}, "run_times": {"this_property": ["r²SCAN single point with electric field gradients (8 atoms, 2,700 k-points, spin-polarised): 1.9 min on 16 vCPUs (Intel Xeon).", "r²SCAN single point with electric field gradients on a coarser k-mesh as a check (8 atoms, 968 k-points, spin-polarised): 2.1 min on 4 vCPUs (Intel Xeon).", "r²SCAN single point, 2 runs (8 atoms, 578 k-points, spin-polarised): 32 to 57 s each on 16 vCPUs (AMD EPYC).", "Together these used 63 vCPU-minutes."]}}